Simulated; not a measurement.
{"formula": "Be2(BO3)(OH)·H2O", "space_group": "Cc", "property": "band gap", "method": {"name": "HSE06, without phonons or spin–orbit coupling, but for the values that name the coupling", "program": "dft"}, "notes": ["Coordinates of k are in the reciprocal axes of the conventional cell."], "structure": {"cell": {"a": 7.68, "b": 4.413, "c": 10.478, "beta": 92.2}, "sites": [["Be", "4a", 0, 0.0017, 0], ["Be", "4a", 0.161, 0.4972, 0.8968], ["H", "4a", 0.0674, 0.1748, 0.697], ["H", "4a", 0.0677, 0.2047, 0.1942], ["H", "4a", 0.2664, 0.4876, 0.7086], ["B", "4a", 0.3297, 0.0003, 0.451], ["O", "4a", 0.0106, 0.0138, 0.1577], ["O", "4a", 0.1511, 0.4848, 0.7438], ["O", "4a", 0.175, 0.1546, 0.4493], ["O", "4a", 0.33, 0.3095, 0.9546], ["O", "4a", 0.4839, 0.155, 0.4493]], "relaxed_in": "r²SCAN+rVV10", "starting_structure": "a calculated one from the Materials Project"}, "values": {"band_gap_eV": 7.52, "gap_type": "indirect", "valence_top_at": "zone-boundary point k = (1, 0, 0)", "conduction_bottom_at": "Γ", "least_direct_gap_eV": 7.57, "least_direct_gap_at": "Γ", "band_gap_with_spin_orbit_eV": 7.52}, "ground_state": {"method": "r²SCAN+rVV10", "program": "dft", "energy_above_hull_meV_per_atom": 0, "band_gap_eV": 6.11, "magnetic_order": "none"}, "notes_on_the_results": {"notes": ["Spin–orbit coupling doesn't change the gap in r²SCAN on this structure, and so is taken not to change HSE06's."], "on_the_method": {"known_error": "In our tests on 19 crystals other than halides to which it gave over 6 eV, HSE06 missed the measured gap, mostly an edge of absorption, by 0.65 eV on average, and was usually too narrow."}}, "run_times": {"this_property": ["HSE06 single point with band energies (22 atoms, 30 k-points, bands at 5 k-points): 18 s on 16 vCPUs (Intel Xeon).", "r²SCAN single point (22 atoms, 50 k-points): 13 s on 4 vCPUs (Intel Xeon).", "r²SCAN single point (22 atoms, 243 k-points): 11 s on 16 vCPUs (Intel Xeon).", "r²SCAN single point with band energies (22 atoms, 50 k-points, bands at 103 k-points): 6 s on 16 vCPUs (AMD EPYC).", "r²SCAN single point with band energies (22 atoms, 50 k-points, bands at 20 k-points): 19 s on 4 vCPUs (Intel Xeon).", "r²SCAN+SOC single point with band energies (22 atoms, 50 k-points, with a search for the band edges over many further k-points): 57 s on 16 vCPUs (Intel Xeon).", "Together these used 27 vCPU-minutes.", "Of these, the runs added for a study of the band edges with spin–orbit coupling (methods run: r²SCAN, r²SCAN+SOC) used 22 vCPU-minutes.", "A calculation may also rest on runs that weren't added for it."]}}